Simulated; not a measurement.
{"formula": "V3O5F", "space_group": "Pc", "property": "band gap", "method": {"name": "HSE06, without phonons or spin–orbit coupling", "program": "dft", "known_error": "In our tests on seven magnetic oxides of Ti or V, HSE06's gap was 0.9 to 2.2 eV wider than the measured one."}, "notes": ["The least direct gap is taken within one spin.", "HSE06's band edges were sought on its k-mesh, at points where the ground state's bands lie at or near their edges, and where its own levels pointed to a narrower gap. So a place that symmetry doesn't fix is usually taken from those bands, and is only rough.", "HSE06 can hold up moments and open a false gap in a compound that is really a metal, as many with one d electron or a mixed valence are.", "Coordinates of k are in the reciprocal axes of the conventional cell.", "The remaining notes are on the crystal's structure and ground state.", "r²SCAN+U can choose the wrong magnetic order, or give one to a crystal that really has none."], "structure": {"cell": {"a": 4.497, "b": 4.499, "c": 10.104, "beta": 116.05}, "sites": [["V", "2a", 0, 0.2136, 0], ["V", "2a", 0.2883, 0.2563, 0.3237], ["V", "2a", 0.6469, 0.2429, 0.6813], ["O", "2a", 0.2666, 0.0602, 0.4999], ["O", "2a", 0.3225, 0.4492, 0.1597], ["O", "2a", 0.6016, 0.058, 0.8364], ["O", "2a", 0.9147, 0.0395, 0.1591], ["O", "2a", 0.9889, 0.4463, 0.8376], ["F", "2a", 0.6668, 0.4608, 0.5023]], "relaxed_in": "r²SCAN+U (U = 1 eV on V)", "starting_structure": "a calculated one from the Materials Project"}, "values": {"band_gap_eV": 1.69, "gap_type": "indirect, but nearly direct", "valence_top_at": "near k = (0.2, 0.2, −0.5)", "conduction_bottom_at": "near k = (0.14, 0.22, −0.28)", "least_direct_gap_eV": 1.71, "least_direct_gap_at": "near k = (0.14, 0.22, −0.28)", "sizes_of_the_largest_moments_within_atomic_spheres_μB": {"V": 1.49}}, "ground_state": {"method": "r²SCAN+U", "program": "dft", "energy_above_hull_meV_per_atom": 0, "band_gap_eV": 0.56, "magnetic_order": "ferromagnetic"}, "notes_on_the_results": {"notes": ["At their nearest, the two edges' k-points lie 0.14 Å⁻¹ apart.", "Both edges belong to the majority spin."]}, "run_times": {"this_property": ["HSE06 single point with band energies (18 atoms, 50 k-points, bands at 9 k-points, spin-polarised): 89 s on 16 vCPUs (AMD EPYC)."]}}